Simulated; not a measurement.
{"formula": "La2MgRh3Sn4", "space_group": "P-4m2", "property": "electric field gradients and quadrupole couplings", "method": {"name": "r²SCAN", "program": "dft", "known_error": "In our tests on 74 crystals, 83 quadrupole couplings of various elements lay typically 10% from the measured ones, and within 25% four times in five, though small ones can be far off."}, "notes": ["The gradients are for atoms at rest. Vzz is the tensor's principal value of largest size. A coupling is the size of eQVzz/h, for the isotope's tabulated quadrupole moment Q (Stone, IAEA, INDC(NDS)-0833, 2021). A site's number counts its element's sites in the structure's order.", "Spin–orbit coupling is left out, which can move the gradients at and beside Sn. In our tests it moved some heavy elements' by next to nothing, and Bi's in Bi₂Se₃ by over half."], "caution": "Some of these results are doubtful; see the notes after them.", "structure": {"cell": {"a": 4.514, "c": 11.172}, "sites": [["La", "2g", 0, 0.5, 0.2597], ["Mg", "1a", 0, 0, 0], ["Rh", "1b", 0.5, 0.5, 0], ["Rh", "2g", 0, 0.5, 0.6239], ["Sn", "1c", 0.5, 0.5, 0.5], ["Sn", "1d", 0, 0, 0.5], ["Sn", "2g", 0, 0.5, 0.8568]], "relaxed_in": "r²SCAN", "starting_structure": "a calculated one from the Alexandria database"}, "values": {"sites": {"La": {"Vzz_1e21_V_per_m2": 6.78, "asymmetry": 0.2, "Vzz_axis": "along c", "isotope": "139La", "quadrupole_coupling_size_MHz": 33.8, "highest_NQR_line_MHz": 7.2}, "Mg": {"Vzz_1e21_V_per_m2": -0.02}, "Rh1": {"Vzz_1e21_V_per_m2": -0.53, "asymmetry": 0.0}, "Rh2": {"Vzz_1e21_V_per_m2": -1.0, "asymmetry": 0.74}, "Sn1": {"Vzz_1e21_V_per_m2": -8.81, "asymmetry": 0.0}, "Sn2": {"Vzz_1e21_V_per_m2": -8.69, "asymmetry": 0.0}, "Sn3": {"Vzz_1e21_V_per_m2": 1.22, "asymmetry": 0.98}}}, "ground_state": {"method": "r²SCAN", "program": "dft", "energy_above_hull_meV_per_atom": 63, "magnetic_order": "none"}, "notes_on_the_results": {"notes": ["At Mg, Rh1, Rh2, Sn1, Sn2 and Sn3, a coarser mesh of k-points may change the gradient by up to a quarter, or by 0.04 × 10²¹ V/m² where it is small.", "At Mg the asymmetry comes out as 0.00, and 25Mg's coupling and highest NQR line as 0.111 and 0.033 MHz. Only Vzz is given as a value, and it shows only that the gradient is near zero, since in a metal so small a one may be mostly the k-mesh's noise.", "Where the asymmetry is near 1, Vzz's sign and axis say little."]}, "run_times": {"this_property": ["r²SCAN single point with electric field gradients (10 atoms, 1,620 k-points): 26 s on 16 vCPUs (AMD EPYC).", "r²SCAN single point with electric field gradients (10 atoms, 784 k-points): 76 s on 4 vCPUs (Intel Xeon).", "Together these used 12 vCPU-minutes."]}}